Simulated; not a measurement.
{"formula": "BaYb2CoO5", "space_group": "Pnma", "property": "orbital make-up of the electronic states", "method": {"name": "r²SCAN+U (U = 2.3 eV on Co), with Löwdin's projections of the states", "program": "our DFT code", "known_error": "In our tests on eleven compounds of Cr to Ni, VASP's U, which acts on other orbitals than our DFT code's, gave the d states 1 to 9 points more of the valence edge, in one made the lowest empty state another band's, and moved the d states' centre up by up to 0.4 eV and the anion's p down by up to 0.6 in the five where those were compared, while another choice of orbitals often changes a share by 10 to 60% of itself."}, "notes": ["Our DFT code projects the states on free atoms' orbitals, made orthogonal by Löwdin's method, and our own script averages over energy, so counts and shares are approximate.", "A shell's centre is the mean energy of the middle 80% of its filled states, over all its element's atoms, and its marks are the means around their 10% and 90% points. Its count includes its share of the bonds, so a formally empty shell has one too.", "What a shell has below the lowest energy that is counted, as in the 2s bands of N, O and F, is left out, so its count can be short.", "Energies are from the valence-band top, and states are counted down to −12 eV, or −17 for Ba 5p. A shell may have gaps between its marks, so its centre is a mean and needn't be a level. Weight in a distant band can pull a mark far out, and the centre too.", "The U lowers the filled states of the shell that it acts on and raises the empty ones, so these figures depend on its size.", "The shares of the highest filled and the lowest empty state are means over any states that are degenerate with them. Those within 0.3 eV can differ, since a flatter band nearby can outweigh that state.", "The rest of the states lies in shells that aren't named, such as most elements' outer s, or in no orbital, as between the atoms. Most metals' empty p shells aren't projected on, so their neighbours' counts and shares take in part of that weight.", "The empty d shell of Ba is projected on for the shares, and not for the counts.", "The d shells of Ba and Yb are wide enough to take in part of the neighbours' states, so their weight in the filled states can be too high.", "These states are calculated without spin–orbit coupling, which would split Ba 5p and Yb 4f.", "The remaining notes are on the crystal's structure and ground state.", "r²SCAN binds trivalent Yb too weakly, by about 0.6 eV for each Yb atom beyond its usual error, and divalent YbCl₂ by 0.4, in our tests against measurement. It also puts Yb's filled 4f levels too high, which narrows the gap of a compound of divalent Yb or closes it.", "Beside the open 4f shell of trivalent Ce, Eu or Yb, the gap in r²SCAN+U usually opens at the 4f levels, and was 4 to 8 times too narrow in our tests on five oxides.", "r²SCAN+U can choose the wrong magnetic order, or give one to a crystal that really has none."], "caution": "The crystal's structure or ground state is in some doubt; see the notes after the results.", "structure": {"cell": {"a": 12.169, "b": 5.638, "c": 7.015}, "sites": [["Ba", "4c", 0.0996, 0.25, 0.0711], ["Yb", "4c", 0.2104, 0.25, 0.6186], ["Yb", "4c", 0.4266, 0.25, 0.8963], ["Co", "4c", 0.3456, 0.25, 0.2982], ["O", "4c", 0.3971, 0.25, 0.5758], ["O", "8d", 0.0662, 0.5015, 0.666], ["O", "8d", 0.2257, 0.5009, 0.3627]], "relaxed_in": "r²SCAN+U (U = 2.3 eV on Co)", "starting_structure": "a measured one from the Crystallography Open Database"}, "values": {"filled_shells": {"Ba 5p": {"electrons_per_atom": 5.8, "centre_eV": -11.86, "lower_mark_eV": -12.1, "upper_mark_eV": -10.6}, "Yb 5d": {"electrons_per_atom": 1.2, "centre_eV": -3.6, "lower_mark_eV": -5.3, "upper_mark_eV": -1.8}, "Yb 4f": {"electrons_per_atom": 13.1, "centre_eV": -1.82, "lower_mark_eV": -2.9, "upper_mark_eV": -0.8}, "Co 3d": {"electrons_per_atom": 7.2, "centre_eV": -3.25, "lower_mark_eV": -5.5, "upper_mark_eV": -0.5}, "O 2p": {"electrons_per_atom": 5.1, "centre_eV": -2.88, "lower_mark_eV": -4.8, "upper_mark_eV": -1.1}}, "shares_within_0.3_eV_of_the_valence_band_top_percent": {"O 2p": 46, "Yb 4f": 26, "Co 3d": 23, "Yb 5d": 1, "the rest": 3}, "shares_within_0.3_eV_of_the_conduction_band_bottom_percent": {"Yb 4f": 90, "O 2p": 8, "Yb 5d": 1, "the rest": 1}, "shares_of_the_highest_filled_state_percent": {"O 2p": 55, "Yb 4f": 21, "Co 3d": 20, "Yb 5d": 1, "the rest": 3}, "shares_of_the_lowest_empty_state_percent": {"Yb 4f": 95, "O 2p": 3, "the rest": 1}, "other_spins_edge_below_the_valence_band_top_eV": 0.25, "other_spins_edge_above_the_conduction_band_bottom_eV": 0.29, "top_and_bottom_have_opposite_spins": true}, "ground_state": {"method": "r²SCAN+U", "program": "our DFT code", "energy_above_hull_meV_per_atom": 0, "magnetic_order": "ferrimagnetic", "kind_of_order_is_decided_in_this_method": false}, "notes_on_the_results": {"notes": ["The highest energy at which Ba 5p holds most of the states is −11.51 eV, and the next band begins 5.60 eV above that.", "The remaining notes are on the crystal's structure and ground state.", "Learned potentials relaxed some other structures of this formula and put them higher, and DFT didn't calculate them, so one may still be lower.", "The magnetic order is undecided, since the lowest states are too close to rank with confidence.", "The electrons with a U may settle in several states, and this is the lowest that a search found in this cell.", "The ground state's band edges weren't searched for again with spin–orbit coupling, so its gap with that may be too wide."]}, "run_times": {"this_property": ["Our DFT code, r²SCAN+U single point with density of states, 2 runs (36 atoms, 60 k-points, 400-point k-mesh for the density of states, spin-polarised): 9.6 to 15 min each on 16 vCPUs (AMD EPYC).", "Of these, the runs added for the analysis of the shells (methods run: r²SCAN+U) used 2.6 vCPU-hours.", "Of these, the runs added for the analysis of the band edges (methods run: r²SCAN+U) used 4.0 vCPU-hours.", "A calculation may also rest on runs that weren't added for it."]}}